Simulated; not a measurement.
{"formula": "K2PtBr4", "space_group": "P4/mmm", "property": "surface energy and band edges", "of": {"face": "(1 1 1)", "termination": "Br, with K2PtBr2 at 1.55 Å beneath it as cut"}, "method": {"name": "r²SCAN+rVV10 on a slab, with HSE06 for the band edges that are marked so", "program": "dft", "known_error": "In our tests on ten faces, ionisation energies were on average 0.4 eV off in HSE06 and 0.8 in r²SCAN, and up to 1.1 and 1.7 too low (MgO), and seven faces' affinities 0.3 and 0.4 eV off on average, and up to 0.9 and 1.2; the surface energy is untested."}, "notes": ["The cut parts a slightly buckled plane of atoms, and a face that ends in the whole plane can have very different values.", "The cut breaks 11.5 K–Br (3.35 Å) bonds per nm², for the two new faces together.", "The slab is bare and stoichiometric. A learned potential (PET-OMat) chose its cut and starting positions, from which r²SCAN+rVV10 relaxed it, with its middle held. A reconstruction may have been missed.", "The remaining notes are on the crystal's structure and ground state.", "In our tests on compounds of Rh, Ir, Pd, Pt or Au with oxygen or a halogen, the gap in r²SCAN+rVV10 was typically 30 to 50% narrower than HSE06's, which may itself be too wide.", "With spin–orbit coupling a gap in r²SCAN+rVV10 is usually too narrow, so it needn't be nearer the real one than the gap without."], "structure": {"cell": {"a": 7.329, "c": 4.235}, "sites": [["K", "2e", 0, 0.5, 0.5], ["Pt", "1a", 0, 0, 0], ["Br", "4j", 0.2364, 0.2364, 0]], "relaxed_in": "r²SCAN+rVV10", "starting_structure": "a calculated one from the Materials Project", "slab": {"atoms": 42, "thickness_A": 19.7, "surface_cell": {"a": 8.46, "b": 8.46, "gamma": 75.5}}}, "values": {"surface_energy_J_per_m2": 0.21, "ionisation_energy_eV": 5.84, "electron_affinity_eV": 4.19, "ionisation_energy_hse06_eV": 6.51, "electron_affinity_hse06_eV": 3.77, "gap_at_face_eV": 1.65, "tensile_surface_stress_averaged_over_directions_N_per_m": 0.2, "outer_atoms_move_out_from_slab_middle_A": {"Br": 0.0}}, "ground_state": {"method": "r²SCAN+rVV10", "program": "dft", "energy_above_hull_meV_per_atom": 36, "magnetic_order": "none"}, "notes_on_the_results": {"notes": ["The values leave out spin–orbit coupling, which takes the crystal's gap from 1.65 to 1.41 eV, and can move both band edges."]}, "run_times": {"this_property": ["The learned potential PET-OMat, first guess at the structure, which DFT may not use (7 atoms): 10 s on 4 vCPUs (AMD EPYC).", "The learned potential PET-OMat, screening and relaxations of candidate slabs, 3 runs (at most 128 atoms): from 58 s (1 face) to 2.8 min (11 faces) on 16 vCPUs, summing to 4.8 min.", "r²SCAN+rVV10 relaxation in a fixed cell, 6 runs (cell with vacuum): from 17 s (28 atoms, 4 k-points, 4 steps) to 53 s (56 atoms, 4 k-points, 4 steps) on 16 vCPUs (Intel Xeon), summing to 3.2 min.", "r²SCAN+rVV10 single point, 7 runs (cell with vacuum): from 11 s (28 atoms, 9 k-points) to 28 s (56 atoms, 6 k-points) on 16 vCPUs (Intel Xeon), summing to 2.1 min.", "r²SCAN+rVV10 single point, 5 runs: from 14 s (7 atoms, 72 k-points) to 36 s (28 atoms, 4 k-points, cell with vacuum) on 4 vCPUs (Intel Xeon), summing to 2.0 min.", "r²SCAN+rVV10 single point with band energies, 3 runs (cell with vacuum): from 35 s (42 atoms, 9 k-points, bands at 16 k-points) to 68 s (56 atoms, 6 k-points, bands at 14 k-points) on 16 vCPUs (Intel Xeon), summing to 2.4 min.", "r²SCAN+rVV10 single point with band energies, 2 runs (7 atoms, bands at 1 k-point): 7 s (45 k-points) and 8 s (54 k-points) on 4 vCPUs (Intel Xeon).", "HSE06 single point with band energies (7 atoms, 54 k-points, bands at 3 k-points): 18 s on 16 vCPUs (Intel Xeon).", "HSE06 single point, 3 runs (4 k-points, cell with vacuum): from 60 s (28 atoms) to 2.9 min (42 atoms) on 16 vCPUs (Intel Xeon), summing to 4.9 min.", "Together these used 4.9 vCPU-hours.", "These runs were for 3 cuts of its faces together."]}}